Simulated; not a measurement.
{"formula": "InSn2Se3", "space_group": "I4/mmm", "property": "Mössbauer parameters", "of": {"nucleus": "119Sn"}, "method": {"name": "r²SCAN+rVV10", "program": "dft", "known_error": "In our tests its isomer shifts missed 27 measured ones by 0.12 mm/s on average, and its splittings were typically a quarter off, and too large for tin(II)."}, "notes": ["The parameters are for atoms at rest. Velocities are for the γ ray of 23.87 keV. The splitting has the sign of eQVzz, for the excited level's tabulated quadrupole moment Q of −132 mb (Stone, IAEA, INDC(NDS)-0833, 2021).", "The isomer shift is against CaSnO₃ or SnO₂, from the density at the nucleus by a straight line that is fitted to the measured shifts of 27 sites. How well it ranks similar crystals hasn't been tested.", "Spin–orbit coupling is left out, which can move the gradients at and beside In and Sn. In our tests it moved some heavy elements' by next to nothing, and Bi's in Bi₂Se₃ by over half."], "values": {"sites": {"Sn": {"isomer_shift_mm_per_s": 3.65, "quadrupole_splitting_mm_per_s": -0.06, "Vzz_1e21_V_per_m2": 0.72, "asymmetry": 0, "Vzz_axis": "along c (towards a neighbouring Se)"}}}, "structure": {"cell": {"a": 4.191, "c": 17.885}, "sites": [["In", "2a", 0, 0, 0], ["Sn", "4e", 0, 0, 0.3333], ["Se", "2b", 0, 0, 0.5], ["Se", "4e", 0, 0, 0.165]], "relaxed_in": "r²SCAN+rVV10", "starting_structure": "a calculated one from the Alexandria database"}, "ground_state": {"method": "r²SCAN+rVV10", "program": "dft", "energy_above_hull_meV_per_atom": 72, "magnetic_order": "none"}, "notes_on_the_results": {"notes": ["At Sn, a coarser mesh of k-points changes the quadrupole splitting by 0.01 mm/s.", "By Löwdin's projections, Sn's valence shell holds 1.86 s and 1.76 p electrons, of which the p orbital along the axis of Vzz holds 0.58 electrons, and the two across it 0.59 each on average. These counts move charge from anions to cations, so they compare only between sites with like neighbours, and to about 0.03 electron. In our tests an imbalance of under 0.2 electron followed the gradient poorly. In a few test crystals an s electron was worth about +3.6 mm/s of shift, and a p electron −0.4."]}, "run_times": {"this_property": ["r²SCAN+rVV10 single point with electric field gradients (6 atoms, 2,700 k-points): 16 s on 16 vCPUs (Intel Xeon).", "r²SCAN+rVV10 single point with electric field gradients (6 atoms, 1,125 k-points): 11 s on 4 vCPUs (AMD EPYC).", "r²SCAN+rVV10 single point (6 atoms, 576 k-points): 16 s on 4 vCPUs (Intel Xeon).", "Together these used 6.1 vCPU-minutes."]}}